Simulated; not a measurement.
{"formula": "Tc", "space_group": "P6_3/mmc", "property": "sound speeds, the Debye temperature, and rough estimates of the thermal conductivity", "method": {"name": "Christoffel's equation for sound, starting from the crystal as relaxed in PBEsol", "program": "dft", "run_in": "PBEsol", "by_quantity": ["Debye temperature, longitudinal speed of sound, transverse speed of sound: PBEsol, from the elastic constants"], "in_general": "The elastic constants, from strained cells in the ground state's own method, give the speeds and the Debye temperature. Cahill's model gives the conductivity of a glass, and Slack's formula a rough one for the crystal, with no scattering calculated and the anharmonicity guessed from Poisson's ratio. In our test on 51 measured crystals, with r²SCAN's elastic constants, Slack's was typically off by a factor of 2.6, either way. The ground state's own program gives the stresses. Our own scripts fit the elastic constants to them, and apply the published formulas."}, "values": {"longitudinal_sound_speed_of_a_polycrystal_in_km/s": 6.73, "shear_sound_speed_of_a_polycrystal_in_km/s": 3.58, "Debye_mean_of_the_sound_speeds_in_km/s": 4.0, "highest_sound_speed_in_any_direction_in_km/s": 7.16, "lowest_sound_speed_in_any_direction_in_km/s": 3.44, "acoustic_impedance_of_a_polycrystal_in_MRayl": 78.2, "Debye_temperature_from_the_elastic_constants_in_K": 494, "least_lattice_thermal_conductivity_at_300_K_by_Cahill's_model_in_W/(m_K)": 1.11, "lattice_thermal_conductivity_at_300_K_by_Slack's_formula_in_W/(m_K)": null}, "structure": {"cell": {"a": 2.724, "c": 4.358}, "sites": [["Tc", "2c", "1/3", "2/3", 0.25]], "relaxed_in": "PBEsol", "starting_structure": "a measured one from the Crystallography Open Database"}, "notes_on_the_results": {"notes": ["Sound, from the elastic constants by the DFT code's PBEsol: in a polycrystal 6.73 km/s lengthwise and 3.58 in shear, from a bulk modulus of 327 GPa, a shear modulus of 149 GPa and a density of 11.61 g/cm³. Its acoustic impedance is 78.2 MRayl.", "The three waves' speeds in km/s are 6.76, 3.48 and 3.44 along a; 7.16, 3.44 and 3.44 along c. Over all directions they range from 3.44 to 7.16.", "Debye temperature: 494 K, from a mean speed of 4.00 km/s, which is over the single crystal's directions and weights the slowest waves most.", "Cahill's model gives 1.11 W/(m K) at 300 K for the conductivity that its lattice would have as a glass, which is roughly the least that it could have.", "In PBEsol it is a metal, whose electrons carry and scatter heat, so Slack's estimate is left out."]}, "run_times": {"this_calculation": ["PBEsol relaxation in a fixed cell for the elastic constants, 2 runs (2 atoms, 17,100 k-points, 1 step): 5 s each on 4 vCPUs (AMD EPYC).", "PBEsol relaxation in a fixed cell for the elastic constants, 2 runs (2 atoms, 17,100 k-points, 8 steps): 37 to 42 s each on 16 vCPUs (AMD EPYC).", "Together these used 22 vCPU-minutes."]}}